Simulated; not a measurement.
{"formula": "LaRh0.233Pt0.767", "space_group": "Cmcm", "property": "random alloy", "of": {"alloy": "LaRh1-xPtx", "x": 0.767}, "method": {"name": "r²SCAN on a special quasirandom cell of 60 atoms, at 0 K and without the entropy of mixing", "program": "The DFT code, and icet 4.0 for the arrangement", "known_error": "We have no test on such alloys, and in our tests on eight alloys of two metals, the mixing energy missed the measured or fitted one by 17 meV per atom on average, and by 48 in Cu–Au."}, "notes": ["Neither end member was found to have moments, and the cell was calculated without spin.", "The distances are means over each shared site's 9 nearest atoms.", "The formation energy is relative to double hcp La, fcc Pt and fcc Rh."], "values": {"mixing_energy_meV_per_atom": -4.4, "interaction_parameter_eV_per_shared_site": -0.049, "formation_energy_eV_per_atom": -1.16, "density_g_per_cm3": 10.42, "volume_Å3_per_atom": 24.91, "volume_above_vegards_law_percent": 0.0, "mean_nearest_neighbour_distances_Å": {"La–Rh": 3.06, "La–Pt": 3.1, "Rh–Rh": 3.08, "Rh–Pt": 3.04, "Pt–Pt": 3.03}}, "structure": {"cell": {"a": 3.983, "b": 11.212, "c": 4.462}, "sites": [["La", "4c", 0, 0.1361, 0.25], [{"Rh": 0.233, "Pt": 0.767}, "4c", 0, 0.4084, 0.25]], "relaxed_in": "r²SCAN", "starting_structure": "one between the relaxed LaRh and LaPt, both begun in the structure of LaRh, which is a calculated one from the Materials Project"}, "ground_state": {"method": "r²SCAN", "program": "dft", "energy_above_hull_meV_per_atom": 5}, "notes_on_the_results": {"notes": ["Among measured and predicted phases the hull is of LaPt (Cmcm) and LaRh (P6_3/mmc), and lies 9 meV per atom below the end members in this structure, from which the mixing energy is taken.", "The mixing energy takes the end members on the cell's own k-points, and would be −4.2 meV per atom with them on their usual meshes. In our tests on small cells of metals, the k-points left errors of up to 4 meV per atom in the mixing energy.", "The structure is the supercell's average, in LaRh's symmetry, and the atoms lie up to 0.09 Å from its sites. A learned potential took the relaxation's first steps, and DFT finished it."]}, "run_times": {"this_property": ["r²SCAN single point, 4 runs (4 atoms): from 5 s (324 k-points, light settings) to 10 s (324 k-points, spin-polarised, light settings) on 4 vCPUs (AMD EPYC), summing to 32 s.", "r²SCAN relaxation (4 atoms, 400 k-points, 7 steps): 17 s on 4 vCPUs (AMD EPYC).", "r²SCAN relaxation (4 atoms, 2,304 k-points, 6 steps): 17 s on 16 vCPUs (AMD EPYC).", "r²SCAN single point with band energies (4 atoms, 480 k-points, bands at 358 k-points): 16 s on 4 vCPUs (AMD EPYC).", "The learned potential PET-MAD, first guess at the structure, which DFT may not use (4 atoms): 11 s on 4 vCPUs (AMD EPYC).", "r²SCAN single point, 12 runs: from 7 s (4 atoms, 384 k-points, light settings) to 38 s (4 atoms, 960 k-points) on 4 vCPUs, summing to 3.3 min.", "r²SCAN single point, 3 runs: from 12 s (8 atoms, 192 k-points, spin-polarised, light settings) to 4.5 min (60 atoms, 4×4×4 k-mesh) on 16 vCPUs (AMD EPYC), summing to 4.9 min.", "r²SCAN relaxation, 3 runs (4 atoms, 5 steps): from 11 s (144 k-points) to 15 s (420 k-points) on 4 vCPUs (AMD EPYC), summing to 38 s.", "r²SCAN relaxation, 2 runs: 19 s (4 atoms, 2,112 k-points, 6 steps) and 4.6 min (60 atoms, 3×3×3 k-mesh, 4 steps) on 16 vCPUs (AMD EPYC).", "r²SCAN single point with band energies (4 atoms, 480 k-points, bands at 358 k-points): 17 s on 4 vCPUs (AMD EPYC).", "The learned potential PET-MAD, relaxations of the shaken end members, with the choice of their supercell (60 atoms): 58 s on 4 vCPUs (AMD EPYC).", "icet and the learned potential PET-MAD, search for a special quasirandom structure, and its relaxation to start DFT from (60 atoms): 37 s on 4 vCPUs (AMD EPYC).", "Together these used 3.2 vCPU-hours.", "Its runs, timed or not, include those on its pure end members."]}}